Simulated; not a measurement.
{"formula": "La5Zn2Te", "space_group": "I4/mcm", "property": "electric field gradients and quadrupole couplings", "method": {"name": "r²SCAN", "program": "dft", "known_error": "These runs use the DFT code's usual PAW data, as the ground state did."}, "notes": ["The gradients are for atoms at rest. Vzz is the tensor's principal value of largest size. A coupling is the size of eQVzz/h, for the isotope's tabulated quadrupole moment Q (Stone, IAEA, INDC(NDS)-0833, 2021). A site's number counts its element's sites in the structure's order.", "Spin–orbit coupling is left out, which can move the gradients at and beside Te. In our tests it moved some heavy elements' by next to nothing, and Bi's in Bi₂Se₃ by over half.", "The gradients are those of the magnetic state, whose order, uneven filling of the orbitals or slight distortion can give a site a gradient or an asymmetry that the structure's symmetry forbids. Where it makes a site's atoms differ, the largest is given. An NQR line leaves out the hyperfine field of that order, which would split it."], "caution": "Some of these results are doubtful; see the notes after them.", "values": {"sites": {"La1": {"Vzz_1e21_V_per_m2": 6.64, "asymmetry": 0.0, "Vzz_axis": "along c (towards a neighbouring Te)", "isotope": "139La", "quadrupole_coupling_size_MHz": 33.1, "highest_NQR_line_MHz": 7.09}, "La2": {"Vzz_1e21_V_per_m2": 6.23, "asymmetry": 0.19, "Vzz_axis": "along c", "isotope": "139La", "quadrupole_coupling_size_MHz": 31.0, "highest_NQR_line_MHz": 6.62}, "Zn": {"Vzz_1e21_V_per_m2": -4.09, "asymmetry": 0.37, "isotope": "67Zn", "quadrupole_coupling_size_MHz": 12.1, "highest_NQR_line_MHz": 3.53}, "Te": {"Vzz_1e21_V_per_m2": -12.7, "asymmetry": 0.0}}}, "structure": {"cell": {"a": 8.725, "c": 12.926}, "sites": [["La", "4c", 0, 0, 0], ["La", "16l", 0.1526, 0.6526, 0.143], ["Zn", "8h", 0.3553, 0.8553, 0], ["Te", "4a", 0, 0, 0.25]], "relaxed_in": "r²SCAN", "starting_structure": "a calculated one from the Alexandria database"}, "ground_state": {"method": "r²SCAN", "program": "dft", "energy_above_hull_meV_per_atom": 43, "magnetic_order": "ferromagnetic", "kind_of_order_is_decided_in_this_method": false}, "notes_on_the_results": {"notes": ["At Zn and Te, a coarser mesh of k-points may change the gradient by up to a quarter, or by 0.04 × 10²¹ V/m² where it is small.", "The remaining notes are on the crystal's structure and ground state.", "The magnetic order is undecided, since the lowest states are too close to rank with confidence. DFT often gives a metal weak moments that the real one lacks, so this one's may not be real."]}, "run_times": {"this_property": ["r²SCAN single point with electric field gradients (16 atoms, 432 k-points, spin-polarised): 2.9 min on 16 vCPUs (Intel Xeon).", "r²SCAN single point with electric field gradients on a coarser k-mesh as a check (16 atoms, 200 k-points, spin-polarised): 6.5 min on 4 vCPUs (Intel Xeon).", "Together these used 73 vCPU-minutes."]}}